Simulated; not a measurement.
{"formula": "Pr2O3", "space_group": "Ia-3", "property": "vacancy", "of": {"defect": "O vacancy", "charge": 0}, "method": {"name": "r²SCAN supercell, relaxed in a fixed cell", "program": "our DFT code", "known_error": "In 25 pure metals the vacancy's energy was 0.3 eV from the measured one on average and up to 1.1 eV off, and O's in twelve oxides 0.8 eV and up to 1.9; no alloy or metallic compound was checked, and of magnetic compounds only two oxides, whose O vacancies were 0.3 and 0.9 eV too high."}, "notes": ["It is in a supercell of 80 atoms that repeats every 11.3 Å.", "The 4f electrons of Pr are held in the core, so a vacancy's electrons or holes can't change their number here. If they do in the real crystal, the vacancy takes less energy.", "In the compound the chemical potential of O is at most its element's, and wherever it is lower, the vacancy costs less by as much.", "Only the neutral defect was calculated, though in a crystal with a gap a charged one may cost less.", "The remaining notes are on the crystal's structure and ground state.", "Pr is calculated as trivalent, with its 4f electrons held in the core, so their moment and levels are left out. Its PAW file is pslibrary's, regenerated with an added f projector that was set by agreement with VASP.", "Pr's filled 4f level can really lie above the anions' bands, and narrow the gap greatly.", "The gap in r²SCAN is usually too narrow, unless a real 4f level lies inside it."], "values": {"formation_energy_with_its_atom_put_in_its_element_eV": 6.54, "the_same_with_no_atom_moved_eV": 6.72, "element_as": "O₂ molecules", "change_of_net_moment_without_4f_moments_muB": 0.0}, "structure": {"cell": {"a": 11.264}, "sites": [["Pr", "8a", 0, 0, 0], ["Pr", "24d", 0.2804, 0, 0.25], ["O", "48e", 0.1007, 0.1406, 0.6284]], "relaxed_in": "r²SCAN", "starting_structure": "a calculated one from the Materials Project"}, "ground_state": {"method": "r²SCAN", "program": "our DFT code", "energy_above_hull_meV_per_atom": 0, "magnetic_order_without_4f_moments": "none"}, "notes_on_the_results": {"notes": ["Relaxing moves the nearest atoms: 4 Pr by 0.08 Å outwards on average.", "The crystal's gap in r²SCAN is 4.07 eV, and the vacancy leaves 2.0 electrons in it, about 3.1 eV above the valence band.", "A learned potential (PET-OMat) gave DFT its first guess, and found no other low minimum by pushing the atoms around this vacancy."]}, "run_times": {"this_property": ["The learned potential PET-OMat, relaxations of a supercell with a vacancy (79 atoms, 1 defect position): 27 s on 16 vCPUs (Intel Xeon).", "Our DFT code, r²SCAN relaxation in a fixed cell, 3 runs (4 k-points): from 25 s (80 atoms, 4 steps) to 4.8 min (79 atoms, spin-polarised, 4 steps) on 16 vCPUs (Intel Xeon), summing to 5.9 min.", "Our DFT code, r²SCAN single point, 5 runs: from 12 s (40 atoms, 54 k-points) to 7.4 min (79 atoms, 3×3×3 k-mesh, spin-polarised) on 16 vCPUs (Intel Xeon), summing to 14 min.", "Our DFT code, r²SCAN single point (40 atoms, 2×2×2 k-mesh): 12 s on 4 vCPUs (Intel Xeon).", "Together these used 5.4 vCPU-hours.", "Its runs, timed or not, include those on the perfect crystal, but not any shared ones behind its element's energy."]}}